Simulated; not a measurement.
{"series": "Binding of L, with a charge of −2, to give Co(III) with 1 × L, at a net charge of +1", "what_changes": "the ligand L", "about": "These values are gathered from the members' own records, and the series may have further members that aren't given here. A pair of members is compared in the methods that have both. The methods disagree on it if two put it in opposite orders, each by more than any stated margin, and it's otherwise too close to tell if one is within that margin. Signs are counted likewise. A percentage is null where the mean size is within the margin. Agreement between methods doesn't show that they're right.", "quantities": [{"quantity": "log₁₀ K of binding, with 12 outer waters", "methods_and_checks": ["Single points in def2-TZVPD and SMD water, with any CCSD(T) in a local approximation (DLPNO) and near its basis limit, on B3LYP-D4's structures and vibrations of the lowest forms that a learned potential proposed, at 25 °C. Any CCSD(T) has ωB97M-V's outer waters. All methods share their arrangements, which scatter by about 6 kJ/mol a solute, so small differences between members may be chance. Against 553 binding constants that were measured, or follow from measured constants, ωB97M-V's values with 12 outer waters were 2.5 powers of ten off on average (50% of their mean size), with a mean error of +1.8. The other methods' average misses were: PBE0-D3(BJ) 3.3, r²SCAN-D4 2.9, CCSD(T) 2.5 (on 131). Between like-charged cases that differ only in the ion or the ligand, the 2741 changes were off by 67% of their measured mean size, and 92% of the 1754 of a power of ten or more had the right sign. Within one oxidation state, the 2708 changes were off by 67% of their measured mean size, and 92% of the 1736 of a power of ten or more had the right sign. The check of ωB97M-V, whose marks were 2 powers of ten, 50% and 85%, was missed."], "members": [{"member": "1-hydroxyethane-1,1-diphosphonate, as C₂H₆O₇P₂²⁻", "note": "[Co(H₂O)₆]³⁺ + C₂H₆O₇P₂²⁻ ⇌ [Co(C₂H₆O₇P₂)(H₂O)₄]⁺ + 2 H₂O.", "ωB97M-V": 7.3, "PBE0-D3(BJ)": 9.9, "r²SCAN-D4": 8.5}, {"member": "L-tartrate, as C₄H₄O₆²⁻", "note": "[Co(H₂O)₆]³⁺ + C₄H₄O₆²⁻ ⇌ [Co(C₄H₄O₆)(H₂O)₄]⁺ + 2 H₂O.", "ωB97M-V": 11.4, "PBE0-D3(BJ)": 13.7, "r²SCAN-D4": 14.1}, {"member": "malonate, as C₃H₂O₄²⁻", "note": "[Co(H₂O)₆]³⁺ + C₃H₂O₄²⁻ ⇌ [Co(C₃H₂O₄)(H₂O)₄]⁺ + 2 H₂O. Its record lists a doubt.", "ωB97M-V": 14.2, "PBE0-D3(BJ)": 15.8, "r²SCAN-D4": 16.2, "CCSD(T)": 18.8}, {"member": "oxalate, as C₂O₄²⁻", "note": "[Co(H₂O)₆]³⁺ + C₂O₄²⁻ ⇌ [Co(C₂O₄)(H₂O)₄]⁺ + 2 H₂O. Its record lists a doubt.", "ωB97M-V": 14.0, "PBE0-D3(BJ)": 14.6, "r²SCAN-D4": 15.6, "CCSD(T)": 20.4}, {"member": "phosphate, as HPO₄²⁻", "note": "[Co(H₂O)₆]³⁺ + HPO₄²⁻ ⇌ [Co(HPO₄)(H₂O)₅]⁺ + H₂O.", "ωB97M-V": 9.2, "PBE0-D3(BJ)": 9.9, "r²SCAN-D4": 9.8, "CCSD(T)": 11.6}, {"member": "sulfate, as SO₄²⁻", "note": "[Co(H₂O)₆]³⁺ + SO₄²⁻ ⇌ [Co(SO₄)(H₂O)₅]⁺ + H₂O.", "ωB97M-V": 7.1, "PBE0-D3(BJ)": 8.9, "r²SCAN-D4": 8.7, "CCSD(T)": 10.4}], "agreement": {"margin": 0.5, "all methods": {"on_each_member's_sign": {"agree": 6, "disagree": 0}, "on_each_pair's_order": {"agree": 12, "disagree": 1, "too_close_to_tell": 2}}, "PBE0-D3(BJ) against ωB97M-V": {"on_each_member's_sign": {"agree": 6, "disagree": 0}, "on_each_pair's_order": {"agree": 12, "disagree": 0, "too_close_to_tell": 3}, "mean_difference": 1.6, "mean_absolute_difference_as_percent_of_the_mean_size": 15.2, "mean_absolute_difference_in_changes_between_members_as_percent_of_their_mean_size": 26.0}, "r²SCAN-D4 against ωB97M-V": {"on_each_member's_sign": {"agree": 6, "disagree": 0}, "on_each_pair's_order": {"agree": 13, "disagree": 0, "too_close_to_tell": 2}, "mean_difference": 1.62, "mean_absolute_difference_as_percent_of_the_mean_size": 15.3, "mean_absolute_difference_in_changes_between_members_as_percent_of_their_mean_size": 22.3}, "CCSD(T) against ωB97M-V": {"on_each_member's_sign": {"agree": 4, "disagree": 0}, "on_each_pair's_order": {"agree": 5, "disagree": 0, "too_close_to_tell": 1}, "mean_difference": 4.18, "mean_absolute_difference_as_percent_of_the_mean_size": 37.5, "mean_absolute_difference_in_changes_between_members_as_percent_of_their_mean_size": 51.0}}}, {"quantity": "log₁₀ K of binding, with no outer waters", "methods_and_checks": ["Single points in def2-TZVPD and SMD water, with any CCSD(T) in a local approximation (DLPNO) and near its basis limit, on B3LYP-D4's structures and vibrations of the lowest forms that a learned potential proposed, at 25 °C. Each species' form was chosen by ωB97M-V, allowing for outer waters, and so needn't be its lowest without them, or in another method. Against 553 binding constants that were measured, or follow from measured constants, ωB97M-V's values with no outer waters were 9.3 powers of ten off on average (185% of their mean size), with a mean error of +9.3. The other methods' average misses were: PBE0-D3(BJ) 10.0, r²SCAN-D4 10.1, LC-ωPBE-D3(BJ) 10.4, CCSD(T) 9.1 (on 188). Between like-charged cases that differ only in the ion or the ligand, the 2741 changes were off by 121% of their measured mean size, and 93% of the 1754 of a power of ten or more had the right sign. Within one oxidation state, the 2708 changes were off by 120% of their measured mean size, and 93% of the 1736 of a power of ten or more had the right sign. The check of ωB97M-V, whose marks were 2 powers of ten, 50% and 85%, was missed."], "members": [{"member": "1-hydroxyethane-1,1-diphosphonate, as C₂H₆O₇P₂²⁻", "note": "[Co(H₂O)₆]³⁺ + C₂H₆O₇P₂²⁻ ⇌ [Co(C₂H₆O₇P₂)(H₂O)₄]⁺ + 2 H₂O.", "ωB97M-V": 27.2, "PBE0-D3(BJ)": 29.1, "r²SCAN-D4": 28.5, "LC-ωPBE-D3(BJ)": 28.5}, {"member": "L-tartrate, as C₄H₄O₆²⁻", "note": "[Co(H₂O)₆]³⁺ + C₄H₄O₆²⁻ ⇌ [Co(C₄H₄O₆)(H₂O)₄]⁺ + 2 H₂O.", "ωB97M-V": 27.4, "PBE0-D3(BJ)": 28.3, "r²SCAN-D4": 29.2, "LC-ωPBE-D3(BJ)": 28.3}, {"member": "malonate, as C₃H₂O₄²⁻", "note": "[Co(H₂O)₆]³⁺ + C₃H₂O₄²⁻ ⇌ [Co(C₃H₂O₄)(H₂O)₄]⁺ + 2 H₂O. Its record lists a doubt.", "ωB97M-V": 30.5, "PBE0-D3(BJ)": 31.7, "r²SCAN-D4": 33.2, "LC-ωPBE-D3(BJ)": 31.5, "CCSD(T)": 35.1}, {"member": "oxalate, as C₂O₄²⁻", "note": "[Co(H₂O)₆]³⁺ + C₂O₄²⁻ ⇌ [Co(C₂O₄)(H₂O)₄]⁺ + 2 H₂O. Its record lists a doubt.", "ωB97M-V": 29.9, "PBE0-D3(BJ)": 30.6, "r²SCAN-D4": 32.3, "LC-ωPBE-D3(BJ)": 30.7, "CCSD(T)": 36.3}, {"member": "phosphate, as HPO₄²⁻", "note": "[Co(H₂O)₆]³⁺ + HPO₄²⁻ ⇌ [Co(HPO₄)(H₂O)₅]⁺ + H₂O.", "ωB97M-V": 26.3, "PBE0-D3(BJ)": 28.2, "r²SCAN-D4": 29.0, "LC-ωPBE-D3(BJ)": 27.1, "CCSD(T)": 28.8}, {"member": "sulfate, as SO₄²⁻", "note": "[Co(H₂O)₆]³⁺ + SO₄²⁻ ⇌ [Co(SO₄)(H₂O)₅]⁺ + H₂O.", "ωB97M-V": 19.8, "PBE0-D3(BJ)": 21.7, "r²SCAN-D4": 23.0, "LC-ωPBE-D3(BJ)": 20.2, "CCSD(T)": 23.1}], "agreement": {"margin": 0.5, "all methods": {"on_each_member's_sign": {"agree": 6, "disagree": 0}, "on_each_pair's_order": {"agree": 11, "disagree": 2, "too_close_to_tell": 2}}, "PBE0-D3(BJ) against ωB97M-V": {"on_each_member's_sign": {"agree": 6, "disagree": 0}, "on_each_pair's_order": {"agree": 13, "disagree": 0, "too_close_to_tell": 2}, "mean_difference": 1.42, "mean_absolute_difference_as_percent_of_the_mean_size": 5.3, "mean_absolute_difference_in_changes_between_members_as_percent_of_their_mean_size": 15.0}, "r²SCAN-D4 against ωB97M-V": {"on_each_member's_sign": {"agree": 6, "disagree": 0}, "on_each_pair's_order": {"agree": 12, "disagree": 0, "too_close_to_tell": 3}, "mean_difference": 2.35, "mean_absolute_difference_as_percent_of_the_mean_size": 8.8, "mean_absolute_difference_in_changes_between_members_as_percent_of_their_mean_size": 19.4}, "LC-ωPBE-D3(BJ) against ωB97M-V": {"on_each_member's_sign": {"agree": 6, "disagree": 0}, "on_each_pair's_order": {"agree": 14, "disagree": 0, "too_close_to_tell": 1}, "mean_difference": 0.867, "mean_absolute_difference_as_percent_of_the_mean_size": 3.2, "mean_absolute_difference_in_changes_between_members_as_percent_of_their_mean_size": 8.1}, "CCSD(T) against ωB97M-V": {"on_each_member's_sign": {"agree": 4, "disagree": 0}, "on_each_pair's_order": {"agree": 5, "disagree": 1}, "mean_difference": 4.2, "mean_absolute_difference_as_percent_of_the_mean_size": 15.8, "mean_absolute_difference_in_changes_between_members_as_percent_of_their_mean_size": 36.4}}}, {"quantity": "the product's shortest bond from the centre to that ligand, in Å", "methods_and_checks": ["B3LYP-D4 in C-PCM water, with no outer waters. Each species' form was chosen by ωB97M-V, allowing for outer waters, and so needn't be its lowest without them, or in another method."], "members": [{"member": "1-hydroxyethane-1,1-diphosphonate, as C₂H₆O₇P₂²⁻", "note": "In [Co(C₂H₆O₇P₂)(H₂O)₄]⁺.", "B3LYP-D4": 1.887}, {"member": "L-tartrate, as C₄H₄O₆²⁻", "note": "In [Co(C₄H₄O₆)(H₂O)₄]⁺.", "B3LYP-D4": 1.84}, {"member": "malonate, as C₃H₂O₄²⁻", "note": "In [Co(C₃H₂O₄)(H₂O)₄]⁺.", "B3LYP-D4": 1.854}, {"member": "oxalate, as C₂O₄²⁻", "note": "In [Co(C₂O₄)(H₂O)₄]⁺.", "B3LYP-D4": 1.867}, {"member": "phosphate, as HPO₄²⁻", "note": "In [Co(HPO₄)(H₂O)₅]⁺.", "B3LYP-D4": 1.871}, {"member": "sulfate, as SO₄²⁻", "note": "In [Co(SO₄)(H₂O)₅]⁺.", "B3LYP-D4": 1.884}]}]}